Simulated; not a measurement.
{"formula": "Hf4NiZn3", "space_group": "P4/mmm", "property": "relaxed structure and formation energy", "method": {"name": "r²SCAN", "program": "dft", "known_error": "On magnetic metals in our tests, it missed measured formation enthalpies by 0.08 eV per atom and volumes by 2% on average. Its competing phases and elements may have used any of our builds. Put on one zero, their energies agreed within 0.13 meV per atom in nine of ten, but about one magnetic run in fifty ended in another state."}, "notes": ["A learned potential took the relaxation's first steps, and DFT finished it. No distortion of lower symmetry was looked for, except any that an order of spins or orbitals brings, so the crystal may be unstable against one.", "The values with spin–orbit coupling rest on a further run, with no atom moved and the spins started along c. All the others leave it out.", "The hull is built from a list of measured and predicted phases of these elements, in the same method. Most of those were relaxed by a learned potential and then loosely by DFT, which in a few left the potential's cell as it was.", "In our tests the cohesive energies of 22 transition metals missed by 0.4 eV per atom on average, and a compound carries its elements' errors in proportion.", "The states at the Fermi level are averaged over about 0.1 eV.", "A label such as Hf1 counts that element's sites, in the structure's order.", "The formation energy is relative to hcp Hf, ferromagnetic fcc Ni and hcp Zn.", "Our list of phases has no other structure of this formula, so none was compared.", "r²SCAN can give a metal moments that are too large, or that the real one lacks, and can choose the wrong order."], "caution": "Some of these results are doubtful; see the notes after them.", "values": {"formation_energy_eV_per_atom": -0.255, "energy_above_hull_meV_per_atom": 55, "cohesive_energy_eV_per_atom": 4.57, "band_gap_eV": 0.0, "states_at_fermi_level_per_eV_per_atom": 0.5, "unenhanced_sommerfeld_coefficient_mJ_per_K2_per_mol_of_atoms": 1.17, "density_g_per_cm3": 11.68, "volume_Å3_per_atom": 17.21, "magnetic_order": "antiferromagnetic", "kind_of_order_is_decided_in_this_method": false, "net_moment_μB_per_formula_unit": 0.0, "formation_energy_with_spin_orbit_eV_per_atom": -0.258, "band_gap_with_spin_orbit_eV": 0.0, "states_at_fermi_level_with_spin_orbit_per_eV_per_atom": 0.51, "dimensions_of_bonding": 3, "is_polar": false, "nearest_neighbours_Å": {"Hf–Ni": 2.76, "Hf–Zn": 2.83}, "neighbours": {"Hf1": "4 Ni at 2.76 Å, 4 Zn at 2.84 Å and 6 Hf (1 at 3.07, 4 at 3.25 and 1 at 3.34 Å)", "Hf2": "8 Zn (4 at 2.83 and 4 at 2.84 Å) and 6 Hf (4 at 3.25 and 2 at 3.34 Å)", "Ni": "8 Hf at 2.76 Å, 2 Zn at 3.21 Å and 4 Ni at 3.25 Å", "Zn1": "8 Hf at 2.84 Å and 6 Zn (4 at 3.25 and 2 at 3.33 Å)", "Zn2": "8 Hf (4 at 2.83 and 4 at 2.84 Å), 1 Ni at 3.21 Å and 5 Zn (4 at 3.25 and 1 at 3.33 Å)"}, "lowest_mixture_of_other_formulas": [{"formula": "Hf6Zn7", "space_group": "R-3m", "share_of_atoms": 0.609, "formation_energy_eV_per_atom": -0.256, "structure_is_from": "OQMD"}, {"formula": "HfNi", "space_group": "Cmcm", "share_of_atoms": 0.25, "formation_energy_eV_per_atom": -0.5, "structure_is_from": "the Materials Project"}, {"formula": "Hf2Zn", "space_group": "I4/mmm", "share_of_atoms": 0.141, "formation_energy_eV_per_atom": -0.202, "structure_is_from": "the Materials Project"}], "energy_above_that_mixture_meV_per_atom": 55}, "structure": {"cell": {"a": 3.245, "c": 13.074}, "sites": [["Hf", "2g", 0, 0, 0.1173], ["Hf", "2g", 0, 0, 0.3724], ["Ni", "1c", 0.5, 0.5, 0], ["Zn", "1d", 0.5, 0.5, 0.5], ["Zn", "2h", 0.5, 0.5, 0.2455]], "relaxed_in": "r²SCAN", "before_relaxation": {"source": "a calculated one from the Alexandria database", "space_group": "P4/mmm", "cell": {"a": 3.258, "c": 13.224}, "sites": [["Hf", "2g", 0, 0, 0.1165], ["Hf", "2g", 0, 0, 0.3722], ["Ni", "1c", 0.5, 0.5, 0], ["Zn", "1d", 0.5, 0.5, 0.5], ["Zn", "2h", 0.5, 0.5, 0.2456]]}}, "notes_on_the_results": {"notes": ["The magnetic order is undecided, since the lowest states are too close to rank with confidence."]}, "run_times": {"relaxation_and_ground_state": ["The learned potential PET-OMat, first guess at the structure, which DFT may not use (8 atoms): 6 s on 4 vCPUs (AMD EPYC).", "r²SCAN single point, 10 runs: from 12 s (8 atoms, 256 k-points, light settings) to 2.1 min (16 atoms, 128 k-points, spin-polarised, light settings) on 4 vCPUs, summing to 5.6 min.", "r²SCAN single point, 7 runs (16 atoms, spin-polarised): from 18 s to 32 s (both of those: 128 k-points, light settings) on 16 vCPUs (AMD EPYC), summing to 2.8 min.", "r²SCAN relaxation (8 atoms, 256 k-points, spin-polarised, 5 steps): 15 s on 16 vCPUs (AMD EPYC).", "r²SCAN single point with band energies (16 atoms, 338 k-points, bands at 100 k-points, spin-polarised): 39 s on 16 vCPUs (AMD EPYC).", "r²SCAN single point with density of states (16 atoms, 98 k-points, 784-point k-mesh for the density of states, spin-polarised): 28 s on 16 vCPUs (AMD EPYC).", "r²SCAN+SOC single point with density of states (16 atoms, 98 k-points, 784-point k-mesh for the density of states): 2.8 min on 16 vCPUs (AMD EPYC).", "Together these used 2.2 vCPU-hours."]}}